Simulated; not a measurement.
{"series": "Capture at the levels of Y_Zr–Y_Zr in Hf₀.₅Zr₀.₅O₂ in hafnia's polar orthorhombic form, with Hf and Zr in alternate (001) planes", "what_changes": "the charge", "about": "These values are gathered from the members' own records, and the series may have further members that aren't given here. A pair of members is compared in the methods that have both. The methods disagree on it if two put it in opposite orders, each by more than any stated margin, and it's otherwise too close to tell if one is within that margin. Signs are counted likewise. A percentage is null where the mean size is within the margin. Agreement between methods doesn't show that they're right.", "quantities": [{"quantity": "the level above the valence band, in eV", "methods_and_checks": ["DFT, in supercells of 120 to 224 sites, with the screened hybrid HSE06, r²SCAN with 1/ε∞ of exact exchange (DD-r²SCAN), the middle-range hybrid HISS and plain r²SCAN. Each has its own band edges and its own curves, along the line between the two charges' minima. A small v is a vacancy. HSE06's levels passed their lab check, missing 55 measured ones, mostly in Si, Ge and GaN, by 0.13 eV on average (10% of the gap), while HISS's and r²SCAN's failed it. HSE06's differences within a host missed by 0.14 eV, nearly their own mean size, its only three in oxides were about 0.4 eV too shallow, and no gate oxide or silicon nitride was checked."], "members": [{"member": "(+1/0)", "note": "Its own record has further notes.", "HSE06": 0.6, "DD-r²SCAN": 0.98, "HISS": 1.09, "r²SCAN": 0.02}, {"member": "(0/-1)", "note": "-1 is never the stable charge. Its own record has further notes.", "HSE06": 1.36, "DD-r²SCAN": 1.49, "HISS": 1.88, "r²SCAN": 0.23}, {"member": "(-1/-2)", "note": "-1 is never the stable charge. Its own record has further notes.", "HSE06": 0.78, "DD-r²SCAN": 1.16, "HISS": 1.27, "r²SCAN": 0.19}], "agreement": {"margin": 0.03, "all methods": {"on_each_member's_sign": {"disagree": 0}, "on_each_pair's_order": {"agree": 3, "disagree": 0}}, "DD-r²SCAN against HSE06": {"on_each_member's_sign": {"agree": 3, "disagree": 0}, "on_each_pair's_order": {"agree": 3, "disagree": 0}, "mean_difference": 0.297, "mean_absolute_difference_as_percent_of_the_mean_size": 32.5, "mean_absolute_difference_in_changes_between_members_as_percent_of_their_mean_size": 32.9}, "HISS against HSE06": {"on_each_member's_sign": {"agree": 3, "disagree": 0}, "on_each_pair's_order": {"agree": 3, "disagree": 0}, "mean_difference": 0.5, "mean_absolute_difference_as_percent_of_the_mean_size": 54.7, "mean_absolute_difference_in_changes_between_members_as_percent_of_their_mean_size": 3.9}, "r²SCAN against HSE06": {"on_each_member's_sign": {"disagree": 0}, "on_each_pair's_order": {"agree": 3, "disagree": 0}, "mean_difference": -0.767, "mean_absolute_difference_as_percent_of_the_mean_size": 83.9, "mean_absolute_difference_in_changes_between_members_as_percent_of_their_mean_size": 72.4}}}, {"quantity": "the mean of the two charges' relaxation energies, in eV", "methods_and_checks": ["DFT, in supercells of 120 to 224 sites, with the screened hybrid HSE06, r²SCAN with 1/ε∞ of exact exchange (DD-r²SCAN), the middle-range hybrid HISS and plain r²SCAN. Each has its own band edges and its own curves, along the line between the two charges' minima. A small v is a vacancy. These missed their lab check: 20 in HSE06, mostly in GaN, were too large by 0.17 eV on average (53% of their mean), as an offset and not a factor, though changes within a host were good to 28%."], "members": [{"member": "(+1/0)", "note": "Its own record has further notes. HSE06's and r²SCAN's rest on an extended curve.", "HSE06": 1.2, "DD-r²SCAN": 1.2, "HISS": 1.35, "r²SCAN": 0.84}, {"member": "(0/-1)", "note": "-1 is never the stable charge. Its own record has further notes. HSE06's, DD-r²SCAN's, HISS's and r²SCAN's rest on an extended curve.", "HSE06": 3.37, "DD-r²SCAN": 3.47, "HISS": 4.11}, {"member": "(-1/-2)", "note": "-1 is never the stable charge. Its own record has further notes. HSE06's, DD-r²SCAN's and r²SCAN's rest on an extended curve.", "HSE06": 1.15, "DD-r²SCAN": 1.23, "HISS": 1.35, "r²SCAN": 0.76}]}, {"quantity": "the classical barrier to capturing an electron, in eV, where the level is in the gap and the curves give one under 2.5", "methods_and_checks": ["DFT, in supercells of 120 to 224 sites, with the screened hybrid HSE06, r²SCAN with 1/ε∞ of exact exchange (DD-r²SCAN), the middle-range hybrid HISS and plain r²SCAN. Each has its own band edges and its own curves, along the line between the two charges' minima. A small v is a vacancy. These missed their lab check: half of 16 in HSE06 were 0.12 to 2.3 eV where the measured activation energy is under 0.09, so a high one doesn't show that the real capture is slow."], "members": [{"member": "(+1/0)", "note": "Its own record has further notes. r²SCAN's rests on an extended curve."}, {"member": "(0/-1)", "note": "-1 is never the stable charge. Its own record has further notes. HSE06's and HISS's rest on an extended curve.", "HSE06": 0.0, "HISS": 0.01}, {"member": "(-1/-2)", "note": "-1 is never the stable charge. Its own record has further notes. r²SCAN's rests on an extended curve."}]}, {"quantity": "the classical barrier to capturing a hole, in eV, where the level is in the gap and the curves give one under 2.5", "methods_and_checks": ["DFT, in supercells of 120 to 224 sites, with the screened hybrid HSE06, r²SCAN with 1/ε∞ of exact exchange (DD-r²SCAN), the middle-range hybrid HISS and plain r²SCAN. Each has its own band edges and its own curves, along the line between the two charges' minima. A small v is a vacancy. These missed their lab check: half of 16 in HSE06 were 0.12 to 2.3 eV where the measured activation energy is under 0.09, so a high one doesn't show that the real capture is slow."], "members": [{"member": "(+1/0)", "note": "Its own record has further notes. HSE06's, DD-r²SCAN's, HISS's and r²SCAN's rest on an extended curve.", "HSE06": 0.05, "DD-r²SCAN": 0.01, "HISS": 0.01}, {"member": "(0/-1)", "note": "-1 is never the stable charge. Its own record has further notes. r²SCAN's rests on an extended curve."}, {"member": "(-1/-2)", "note": "-1 is never the stable charge. Its own record has further notes. HSE06's, DD-r²SCAN's and r²SCAN's rest on an extended curve.", "HSE06": 0.01, "DD-r²SCAN": 0.0, "HISS": 0.0, "r²SCAN": 0.07}]}]}